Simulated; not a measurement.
{"formula": "CsBe2ScF8", "space_group": "R-3", "property": "band gap", "method": {"name": "HSE06, without phonons or spin–orbit coupling, but for the values that name the coupling", "program": "dft"}, "notes": ["Coordinates of k are in the reciprocal axes of the conventional cell."], "values": {"band_gap_eV": 8.55, "gap_type": "direct", "valence_top_at": "zone-boundary point k = (0, 0.5, 1)", "conduction_bottom_at": "zone-boundary point k = (0, 0.5, 1)", "least_direct_gap_eV": 8.55, "band_gap_with_spin_orbit_eV": 8.49}, "structure": {"cell": {"a": 5.025, "c": 25.48}, "sites": [["Cs", "3a", 0, 0, 0], ["Be", "6c", 0, 0, 0.2361], ["Sc", "3b", 0, 0, 0.5], ["F", "6c", 0, 0, 0.2943], ["F", "18f", 0.0214, 0.4028, 0.8797]], "relaxed_in": "r²SCAN", "starting_structure": "a calculated one from the Alexandria database"}, "ground_state": {"method": "r²SCAN", "program": "dft", "energy_above_hull_meV_per_atom": 9, "band_gap_eV": 6.72, "magnetic_order": "none"}, "notes_on_the_results": {"notes": ["The valence bands are as high at a point near k = (0.48, −0.26, 0.19), to within 0.01 eV.", "The gap with spin–orbit coupling is HSE06's, less the 0.06 eV that the coupling takes from the gap in r²SCAN on this structure."], "on_the_method": {"known_error": "In our tests on 19 halides to which it gave over 6 eV, HSE06 was 2 eV narrower than the measured gap on average."}}, "run_times": {"this_property": ["HSE06 single point with band energies (12 atoms, 32 k-points, bands at 2 k-points): 15 s on 16 vCPUs (Intel Xeon).", "r²SCAN+SOC single point with band energies (12 atoms, 49 k-points, with a search for the band edges over many further k-points): 11 s on 16 vCPUs (Intel Xeon).", "Together these used 6.9 vCPU-minutes.", "Of these, the runs added for a study of the band edges with spin–orbit coupling (methods run: r²SCAN+SOC) used 2.9 vCPU-minutes.", "A calculation may also rest on runs that weren't added for it."]}}